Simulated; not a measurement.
{"series": "AlI*, on the clean faces of conductors", "what_changes": "the face", "about": "These values are gathered from the members' own records, and the series may have further members that aren't given here. A pair of members is compared in the methods that have both. The methods disagree on it if two put it in opposite orders, each by more than any stated margin, and it's otherwise too close to tell if one is within that margin. Signs are counted likewise. A percentage is null where the mean size is within the margin. Agreement between methods doesn't show that they're right.", "quantities": [{"quantity": "the energy of AlI(g) → AlI*, in eV", "methods_and_checks": ["Plane-wave PAW DFT. rev-vdW-DF2 made the structures and vibrations, from starts that learned potentials proposed, and r²SCAN+rVV10, optB88-vdW and RPBE are single points on those structures. optB88-vdW is close kin to rev-vdW-DF2, so their agreement shows little, and RPBE has no dispersion, so it binds large fragments too weakly. A star marks what is adsorbed. Each fragment is alone in its cell on a clean face, where a film that grows is crowded and rough. Energies are electronic, with no zero-point energy unless they say so. Against 9 binding energies of H, O and small molecules on Ru, Rh and Ir, derived from measurements, the mean absolute error was 0.33 eV (29% of the mean size) in rev-vdW-DF2, 0.49 (43%) in r²SCAN+rVV10, 0.33 (29%) in optB88-vdW and 0.29 (25%) in RPBE. In rev-vdW-DF2, all of them were too strong. RPBE's error is mostly that of NH₃ and two alkanes, which it binds too weakly or not at all. In rev-vdW-DF2, 7 differences between them of over 0.2 eV (0.61 on average) were 25% off, and 100% had the right sign. So rev-vdW-DF2 missed our pass mark (0.2 eV and 25%, with differences under 50% off and 85% right in sign). Trends between faces are barely tested. No measured case had a halogen, a precursor or a large ligand, or was on Mo or a compound. In all 26 whole reactions that were checked against tabulated enthalpies (of metal halides, carbonyls and RuO₄), all four methods put the way from the gaseous precursor to the film too far uphill, by a mean 1.6 to 1.9 eV a molecule (47% to 57% of the mean size). Their spread doesn't show this error, and how it's shared among the steps is unknown."], "members": [{"member": "Al₃Sc(111)", "rev-vdW-DF2": -2.12, "r²SCAN+rVV10": -2.63, "optB88-vdW": -2.07, "RPBE": -1.86}, {"member": "Al₃Ta(110)", "note": "It moves an atom of the slab by 0.86 Å, so it doesn't simply lie on the face as that was cut. In DFT 1 of its 5 starts didn't stay whole, and the lowest of those became Al* + I*, so this minimum may be a high and short-lived one, whose energy is no guide to how strongly the face binds it.", "rev-vdW-DF2": -1.7, "r²SCAN+rVV10": -2.0, "optB88-vdW": -1.63, "RPBE": -1.23}, {"member": "Al₃Ti(110)", "rev-vdW-DF2": -2.2, "r²SCAN+rVV10": -2.63, "optB88-vdW": -2.11, "RPBE": -1.85}, {"member": "CoAl(110)", "rev-vdW-DF2": -3.08, "r²SCAN+rVV10": -3.61, "optB88-vdW": -3.01, "RPBE": -2.67}, {"member": "Cu(111)", "rev-vdW-DF2": -2.22, "r²SCAN+rVV10": -2.72, "optB88-vdW": -2.18, "RPBE": -1.81}, {"member": "D0₂₃-ZrAl₃(110)", "rev-vdW-DF2": -2.03, "r²SCAN+rVV10": -2.48, "optB88-vdW": -1.94, "RPBE": -1.7}, {"member": "IrAl(110)", "rev-vdW-DF2": -3.4, "r²SCAN+rVV10": -3.99, "optB88-vdW": -3.32, "RPBE": -3.0}, {"member": "Mo(110)", "rev-vdW-DF2": -3.2, "r²SCAN+rVV10": -3.66, "optB88-vdW": -3.08, "RPBE": -2.39}, {"member": "Mo(111)", "rev-vdW-DF2": -3.83, "r²SCAN+rVV10": -4.46, "optB88-vdW": -3.71, "RPBE": -3.29}, {"member": "Mo(321)", "rev-vdW-DF2": -4.08, "r²SCAN+rVV10": -4.69, "optB88-vdW": -3.94, "RPBE": -3.41}, {"member": "NiAl(100)", "rev-vdW-DF2": -2.76, "r²SCAN+rVV10": -3.18, "optB88-vdW": -2.75, "RPBE": -2.54}, {"member": "NiAl(110)", "rev-vdW-DF2": -2.42, "r²SCAN+rVV10": -2.95, "optB88-vdW": -2.36, "RPBE": -2.05}, {"member": "Ni₂Al₃(10-11)", "rev-vdW-DF2": -2.33, "r²SCAN+rVV10": -2.72, "optB88-vdW": -2.31, "RPBE": -2.18}, {"member": "RhAl(110)", "rev-vdW-DF2": -3.1, "r²SCAN+rVV10": -3.62, "optB88-vdW": -3.04, "RPBE": -2.69}, {"member": "γ-TiAl(110)", "rev-vdW-DF2": -2.47, "r²SCAN+rVV10": -2.95, "optB88-vdW": -2.39, "RPBE": -2.11}, {"member": "η₂-CuAl(001)", "rev-vdW-DF2": -2.11, "r²SCAN+rVV10": -2.36, "optB88-vdW": -2.11, "RPBE": -1.58}, {"member": "θ-CuAl₂(001)", "rev-vdW-DF2": -1.92, "r²SCAN+rVV10": -2.22, "optB88-vdW": -1.86, "RPBE": -1.51}, {"member": "θ-CuAl₂(101)", "rev-vdW-DF2": -2.01, "r²SCAN+rVV10": -2.5, "optB88-vdW": -1.91, "RPBE": -1.74}], "agreement": {"margin": 0.05, "all methods but RPBE": {"on_each_member's_sign": {"agree": 18, "disagree": 0}, "on_each_pair's_order": {"agree": 139, "disagree": 2, "too_close_to_tell": 12}}, "all methods": {"on_each_member's_sign": {"agree": 18, "disagree": 0}, "on_each_pair's_order": {"agree": 136, "disagree": 7, "too_close_to_tell": 10}}, "r²SCAN+rVV10 against rev-vdW-DF2": {"on_each_member's_sign": {"agree": 18, "disagree": 0}, "on_each_pair's_order": {"agree": 142, "disagree": 2, "too_close_to_tell": 9}, "mean_difference": -0.466, "mean_absolute_difference_as_percent_of_the_mean_size": 17.9, "mean_absolute_difference_in_changes_between_members_as_percent_of_their_mean_size": 15.5}, "optB88-vdW against rev-vdW-DF2": {"on_each_member's_sign": {"agree": 18, "disagree": 0}, "on_each_pair's_order": {"agree": 143, "disagree": 0, "too_close_to_tell": 10}, "mean_difference": 0.07, "mean_absolute_difference_as_percent_of_the_mean_size": 2.7, "mean_absolute_difference_in_changes_between_members_as_percent_of_their_mean_size": 5.6}, "RPBE against rev-vdW-DF2": {"on_each_member's_sign": {"agree": 18, "disagree": 0}, "on_each_pair's_order": {"agree": 139, "disagree": 7, "too_close_to_tell": 7}, "mean_difference": 0.409, "mean_absolute_difference_as_percent_of_the_mean_size": 15.7, "mean_absolute_difference_in_changes_between_members_as_percent_of_their_mean_size": 22.2}}}]}